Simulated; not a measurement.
{"formula": "Ga2AlTe3", "space_group": "C2/m", "property": "Seebeck coefficient against doping and temperature", "of": {"carriers": "holes"}, "method": {"name": "Boltzmann equation at a constant relaxation time, on HSE06's bands with spin–orbit coupling, as our own script fitted them to its levels and r²SCAN's", "program": "The DFT code and BoltzTraP2 26.3.1", "known_error": "In our only tests with gaps over 1 eV in r²SCAN, on three oxides and TiCoSb, whose gaps reach 2.2 eV, it fell short of all 14 measured coefficients, typically by a third. Our checks add no k-points between the lines that a note describes, so a value can occasionally be off by several times what they show, above all where many bands cross near an edge, as in a supercell."}, "notes": ["Each mass is that of one parabolic band with as many holes and the same conductivity or Seebeck coefficient.", "The values without an axis are for grains of all orientations side by side. In so low a symmetry the axes are the conductivity's principal ones, which are found anew at each doping and temperature.", "While one sign of carrier conducts, the coefficient depends on how the relaxation time changes with energy, and not on its length. The second set of values has scattering in proportion to the density of states, which in doped crystals missed measurements by more, nearly always falling short, and sometimes had the wrong sign.", "The highest power factor is sought among the dopings of 10¹⁷ to 10²¹ per cm³ that give the coefficient the carriers' own sign, and leave the Fermi level within 0.5 eV of the gap.", "Doping only moves the Fermi level in the static crystal's bands, which is crude at 10²¹ per cm³. Phonon drag and polarons are left out, and whether the crystal can be so doped or so heated isn't calculated.", "The remaining notes are on the crystal's structure and ground state.", "The gap in r²SCAN+rVV10 is typically 20 to 30% too narrow, by our tests."], "values": {"net_doping_per_cm3": [1e+18, 1e+19, 1e+20, 1e+21], "seebeck_coefficient_microvolt_per_K": {"300 K": [499, 304, 124, 26], "600 K": [580, 383, 191, 55], "900 K": [629, 431, 237, 83]}, "seebeck_coefficient_with_scattering_by_density_of_states_microvolt_per_K": {"300 K": [432, 244, 105, -5], "600 K": [542, 346, 164, 6], "900 K": [589, 391, 198, 25]}, "seebeck_coefficient_by_axis_microvolt_per_K": {"best conducting": {"300 K": [492, 297, 116, 20], "600 K": [571, 373, 182, 43], "900 K": [616, 418, 224, 66]}, "second": {"300 K": [520, 325, 143, 32], "600 K": [599, 401, 206, 64], "900 K": [645, 447, 251, 94]}, "third": {"300 K": [491, 296, 120, 35], "600 K": [591, 394, 209, 79], "900 K": [660, 463, 272, 118]}}, "conductivity_over_relaxation_time_1e18_per_ohm_m_s": {"300 K": [0.048, 0.47, 4.1, 29], "600 K": [0.04, 0.4, 3.7, 28], "900 K": [0.036, 0.36, 3.5, 27]}, "conductivity_over_relaxation_time_by_axis_1e18_per_ohm_m_s": {"best conducting": {"300 K": [0.098, 0.96, 8.0, 47], "600 K": [0.076, 0.76, 7.0, 44], "900 K": [0.065, 0.65, 6.1, 41]}, "second": {"300 K": [0.036, 0.35, 3.5, 32], "600 K": [0.035, 0.35, 3.5, 31], "900 K": [0.034, 0.34, 3.4, 30]}, "third": {"300 K": [0.011, 0.1, 0.87, 9.7], "600 K": [0.0089, 0.088, 0.84, 9.7], "900 K": [0.0088, 0.088, 0.87, 9.7]}}, "undoped_seebeck_coefficient_microvolt_per_K": {"900 K": -135}, "undoped_seebeck_coefficient_with_scattering_by_density_of_states_microvolt_per_K": {"900 K": 220}, "undoped_seebeck_coefficient_by_axis_microvolt_per_K": {"best conducting": {"900 K": -351}, "second": {"900 K": 543}, "third": {"900 K": -878}}, "undoped_conductivity_over_relaxation_time_1e18_per_ohm_m_s": {"900 K": 8.3e-05}, "undoped_conductivity_over_relaxation_time_by_axis_1e18_per_ohm_m_s": {"best conducting": {"900 K": 9.7e-05}, "second": {"900 K": 9.5e-05}, "third": {"900 K": 5.8e-05}}, "undoped_carriers_of_each_sign_per_cm3": {"900 K": 1100000000000000.0}, "fermi_level_below_the_valence_band_top_eV": {"300 K": [-0.08, -0.02, 0.06, 0.33], "600 K": [-0.23, -0.11, 0.03, 0.32], "900 K": [-0.39, -0.21, -0.02, 0.3]}, "conductivity_mass_in_electron_masses": {"300 K": [0.59, 0.6, 0.68, 0.96], "600 K": [0.7, 0.71, 0.75, 1.0], "900 K": [0.78, 0.79, 0.82, 1.0]}, "seebeck_mass_in_electron_masses": {"300 K": [1.0, 1.1, 1.0, 0.87], "600 K": [0.98, 0.98, 0.96, 0.92], "900 K": [0.95, 0.95, 0.94, 0.96]}, "highest_power_factor_over_relaxation_time_1e10_W_per_m_K2_s": {"300 K": 6.8, "600 K": 14, "900 K": 23}, "doping_at_that_power_factor_per_cm3": {"300 K": 6e+19, "600 K": 1e+20, "900 K": 3e+20}, "seebeck_coefficient_at_that_power_factor_microvolt_per_K": {"300 K": 166, "600 K": 164, "900 K": 157}, "gap_of_these_bands_eV": 1.87}, "structure": {"cell": {"a": 17.788, "b": 4.083, "c": 10.621, "beta": 106.38}, "sites": [["Ga", "4i", 0.0637, 0, 0.081], ["Ga", "4i", 0.2614, 0, 0.6909], ["Al", "4i", 0.3658, 0, 0.5793], ["Te", "4i", 0.0401, 0, 0.3223], ["Te", "4i", 0.3384, 0, 0.3226], ["Te", "4i", 0.345, 0, 0.9446]], "relaxed_in": "r²SCAN+rVV10", "starting_structure": "a calculated one from the Open Quantum Materials Database"}, "ground_state": {"method": "r²SCAN+rVV10", "program": "dft", "energy_above_hull_meV_per_atom": 0, "magnetic_order": "none"}, "notes_on_the_results": {"notes": ["The bands are r²SCAN's, corrected by a fit to HSE06's own levels at 36 k-points. Near the edges the fit misses a point that is left out of it by about 7 meV, on average.", "The bands have a gap of 1.87 eV, against a gap of 1.54 eV in r²SCAN with spin–orbit coupling.", "Within 0.3 eV of their top, the valence bands have maxima at the zone-boundary point k = (1, 0, −0.5) (one valley), at a point near k = (0.79, 0, 0.03) (2 valleys, 0.03 eV lower) and at the zone-boundary point k = (1, 0, 0) (one valley, 0.16 eV lower). Here k is in the reciprocal axes of the conventional cell. Valleys with a barrier of under 15 meV between them count as one. Where two bands cross, the interpolation can make the crossing look like a valley.", "The sums count the calculated bands' states within 1.2 eV of the band edges, with BoltzTraP2's limit on the Fermi function's argument (fd._FD_XMAX) set to 60. For the second set, our script finds the mean squared velocity at each energy in bins of 0.005 meV, on up to eight randomly shifted k-meshes.", "BoltzTraP2 interpolated the bands from 1,184 k-points that symmetry leaves distinct, and misses further points near the edges by about 1 meV. The crystal's lattice planes lie up to 10.2 Å apart, so each k-point near a band edge was put on a line of 12 across the zone, at right angles to those planes. As a check, the sums were repeated with lines of half as many, and with a Fourier series that is smoother from one line to the next, each time with other random shifts. That changes the given tables of Seebeck coefficients and conductivities by 1% or less, with a coefficient's size taken as at least 86 μV/K and at most 500.", "The undoped values hang on the gap, and the coefficient above all on the assumption that electrons and holes have the same relaxation time. At 900 K the two sets disagree even in its sign, so the bands alone don't settle it. At 900 K they hold only for a perfect crystal, since a real one's defects can outnumber so few carriers. At 300 and 600 K so few carriers cross the gap that they aren't given."]}, "run_times": {"this_property": ["r²SCAN single point, 2 runs (12 atoms): 13 s (36 k-points) and 24 s (120 k-points) on 4 vCPUs (AMD EPYC).", "r²SCAN single point with band energies, 2 runs (12 atoms, 36 k-points): 11 s (bands at 64 k-points) and 16 s (bands at 50 k-points) on 16 vCPUs.", "r²SCAN single point with band energies, 2 runs (12 atoms, 36 k-points): 14 s (bands at 11 k-points) and 22 s (bands at 25 k-points) on 4 vCPUs (AMD EPYC).", "r²SCAN+SOC single point with band energies, 10 runs (12 atoms, 36 k-points): from 9 s (bands at 6 k-points) to 82 s (bands at 67 k-points) on 16 vCPUs, summing to 6.9 min.", "Gaussian-process model of a hybrid's correction to the bands, 3 runs: 3 s each on 4 vCPUs (AMD EPYC), summing to 9 s.", "HSE06+SOC single point with band energies, 3 runs (12 atoms, 15 k-points, light settings): from 1.8 min (bands at 9 k-points) to 4.3 min (bands at 12 k-points) on 32 vCPUs (Intel Xeon), summing to 8.1 min.", "r²SCAN+SOC single point with band energies, 8 runs (12 atoms, 36 k-points): from 81 s to 2.1 min (both of those: bands at 90 k-points) on 16 vCPUs (Intel Xeon), summing to 14 min.", "BoltzTraP2, band interpolation and Boltzmann transport, 3 runs (12 atoms, 11 bands): from 26 s to 58 s (both of those: 1,184 irreducible k-points) on 4 vCPUs (AMD EPYC), summing to 2.2 min.", "BoltzTraP2, band interpolation and search for valleys (12 atoms, 11 bands, 469 irreducible k-points): 18 s on 4 vCPUs (AMD EPYC).", "Together these used 10 vCPU-hours."]}}